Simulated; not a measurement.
{"material": "amorphous SiO₂/largely crystalline HfO₂ with an oxide layer of 75% La and 25% Zr", "family": "dipole layers between amorphous silica and largely crystalline hafnia", "design": {"dopant": "La", "codopant": "Zr", "share": 25}, "added_cations_1e14_per_cm2": {"La": 5.44, "Zr": 1.81}, "method": "Learned potentials made this structure. NEP89 quenched the two films, and PET-MAD relaxed them, and then, with every mass set to 25 u, melted the middle of the stack at 5000 K, held it at 3200 K for 4.5 ps, cooled it to 1400 K in 9 ps and then to 100 K, and relaxed it. r²SCAN at 500 eV (PAW, Γ point, dipole correction) then relaxed it for up to 12 steps, towards 0.12 eV/Å. Atoms tagged 0 stayed where the potentials put them, and those tagged 2 moved as one body. The undoped stacks' and crystalline oxides' values were calculated beforehand in the DFT code, with the same PAW files. A threshold shift is the vacuum step of a blank, which is the same stack with a layer of HfO₂, less this stack's.", "check_against_measurements": "This method missed its check: for six elements, differences between mean shifts were 0.32 V off, where 0.25 was allowed and predicting no change gives 0.44. That supports a large change's direction, and not its size. The other quantities are unchecked. No measured shift was compared for Zr.", "limits": "There is no silicon channel, gate metal or fixed charge, and the layer was put at the interface by hand. The potentials have no explicit long-range electrostatics. PET-MAD's energies favour large dipoles more than r²SCAN's do, so it probably exaggerates differences between layers. The slab's free faces can set its gap. The melt's height is fixed by an assumed volume for each oxide, which the added thickness mostly repeats.", "note": "This is one small glass. Its step scatters from glass to glass by 0.6 to 1.2 V, depending on the layer, so only the mean of many is a prediction. A state's shares are as the DFT code divides it among the atoms, and another division would give other shares.", "zero_of_the_shifts": "The blank only adds HfO₂ to HfO₂, which should shift nothing, yet its vacuum step lies 0.26 ± 0.05 V from that of the stack with no layer, for an unknown cause. So the zero of these shifts is unsure by about that much, and those from the blank were mostly more negative than the measured ones.", "threshold_shift_of_all_cells_V": {"mean": -0.582, "standard_error": 0.071, "cells": 128, "mean_from_the_stack_with_no_layer": -0.317}, "r2SCAN": {"vacuum_step_hafnia_less_silica_eV": -1.16, "slab_gap_eV": 4.158, "highest_filled_state_shares": {"O": 0.94, "Si": 0.0, "Hf": 0.03, "La": 0.02, "Zr": 0.0}, "lowest_empty_state_shares": {"O": 0.39, "Si": 0.01, "Hf": 0.11, "La": 0.25, "Zr": 0.24}, "threshold_shift_V": -0.222, "largest_force_left_eV_per_angstrom": 0.073, "dopants": {"La": {"effective_coordination_number": 5.35, "oxygen_bond_angstrom": 2.443, "share_of_its_oxygens_on_Si": 0.33, "share_of_its_oxygens_on_Hf": 0.74}, "Zr": {"effective_coordination_number": 5.52, "oxygen_bond_angstrom": 2.103, "share_of_its_oxygens_on_Si": 0.3, "share_of_its_oxygens_on_Hf": 0.6}}, "Si_O_Si_bridges": 42, "oxygens_on_one_Si": 12, "O_O_bonds": 0}, "structure_from_the_learned_potentials": {"cell_angstrom": [10.5, 10.5, 29.0], "elements": "O O O O O O O O Si O Si O O O Si O Si O O Si O Si O O Si Si Si O O O Si O O O Si O Si O O O Si O O O O O O O O Si Si Si Si O Si O O O O Si O O Si O Si O Si O O O Si Si Hf O O Hf Hf O O O O Hf O O O O O Hf O Hf O O O O Hf O O Hf O Hf O Hf O O O O O O Hf O O O O Hf Hf Hf O Hf O O Hf O O O Hf O Hf O O O Hf Hf O O Hf O Hf O O O Hf O Hf O La O O La O O O O O La O O O La Zr O La O O Zr La", "tags": "001010101101101100101000000111100101010101101000101000101111001110101011212122221212212111121121211212122211222212112122112122122122112111121211111111111111111111111", "positions_angstrom": [[5.346, 7.885, 5.333], [6.791, 5.822, 5.734], [3.296, 10.313, 10.712], [0.037, 2.566, 6.549], [5.985, 6.071, 11.649], [3.437, 4.273, 7.968], [8.057, 4.552, 12.414], [1.665, 0.792, 5.581], [3.58, 8.77, 10.978], [9.187, 1.636, 9.981], [1.586, 2.216, 6.343], [7.333, 4.991, 9.78], [10.109, 7.74, 10.963], [2.336, 8.826, 7.08], [8.06, 0.65, 9.363], [1.683, 3.527, 9.688], [7.77, 0.373, 6.182], [4.191, 5.452, 5.71], [6.046, 3.385, 11.356], [1.474, 7.513, 7.556], [4.946, 1.242, 12.089], [8.383, 5.905, 6.003], [7.542, 0.557, 7.778], [5.347, 9.317, 7.53], [9.937, 8.491, 5.793], [5.214, 8.133, 8.644], [2.143, 9.734, 5.719], [0.342, 3.758, 11.985], [2.328, 6.417, 14.391], [3.865, 8.176, 9.509], [8.994, 8.933, 11.176], [5.153, 6.782, 7.729], [8.458, 3.424, 7.869], [3.184, 3.905, 13.574], [2.932, 2.97, 8.783], [2.188, 8.152, 11.536], [5.375, 6.476, 6.132], [6.722, 0.993, 10.267], [8.534, 5.994, 7.629], [1.194, 5.968, 18.138], [9.028, 3.075, 6.371], [7.461, 1.621, 12.839], [9.909, 4.834, 9.616], [8.937, 9.77, 5.883], [1.373, 5.768, 11.185], [9.098, 7.178, 5.257], [3.725, 9.862, 5.278], [1.899, 6.135, 6.776], [8.586, 9.636, 9.783], [8.52, 4.809, 8.739], [6.265, 7.661, 11.32], [2.922, 4.879, 6.537], [5.168, 9.394, 5.901], [10.449, 7.977, 7.248], [7.429, 7.505, 15.407], [0.84, 8.941, 5.014], [6.384, 7.974, 9.729], [2.435, 1.815, 12.092], [7.682, 8.207, 11.864], [2.708, 2.341, 13.63], [6.382, 10.398, 5.468], [2.355, 1.893, 7.73], [1.123, 7.277, 10.67], [3.898, 2.222, 9.829], [6.393, 1.806, 11.645], [8.192, 1.866, 5.674], [3.646, 1.305, 11.148], [2.261, 3.598, 5.746], [1.488, 7.267, 9.124], [8.988, 4.465, 5.519], [0.663, 4.419, 10.551], [6.91, 4.74, 11.314], [3.787, 2.443, 23.56], [8.875, 4.968, 18.715], [2.498, 4.196, 23.93], [5.103, 8.02, 17.889], [1.122, 4.194, 22.461], [10.499, 9.445, 22.164], [7.779, 5.938, 21.97], [7.774, 9.44, 21.969], [3.448, 8.336, 16.575], [3.784, 9.443, 23.561], [6.095, 6.265, 18.38], [5.252, 5.944, 22.163], [4.938, 7.693, 23.982], [6.666, 4.216, 20.234], [2.526, 9.443, 21.978], [8.279, 4.923, 14.38], [9.445, 1.434, 16.978], [9.772, 6.527, 17.68], [6.65, 0.637, 20.227], [7.744, 7.692, 23.922], [3.988, 2.015, 18.776], [5.97, 7.679, 16.068], [1.121, 7.696, 22.462], [6.594, 7.794, 20.409], [2.493, 0.693, 23.932], [2.487, 9.154, 19.792], [1.274, 7.656, 20.429], [3.789, 5.943, 23.558], [0.99, 4.591, 15.868], [6.373, 4.194, 22.456], [1.915, 9.505, 14.472], [10.184, 7.696, 23.986], [4.94, 4.193, 23.983], [2.496, 7.696, 23.934], [3.578, 1.371, 14.524], [0.871, 2.558, 18.389], [9.032, 9.443, 23.553], [2.529, 5.947, 21.977], [0.002, 2.445, 22.164], [5.248, 9.445, 22.166], [4.235, 9.682, 19.001], [9.034, 2.444, 23.554], [3.061, 10.349, 15.776], [0.371, 0.539, 18.298], [4.935, 0.694, 23.985], [2.363, 2.662, 19.794], [7.742, 0.696, 23.918], [10.182, 0.694, 23.982], [2.239, 6.688, 16.435], [8.365, 6.288, 16.166], [7.745, 4.196, 23.931], [5.047, 0.374, 16.494], [6.365, 0.695, 22.453], [7.776, 2.452, 21.97], [7.818, 9.388, 19.818], [0.005, 5.946, 22.169], [10.187, 4.192, 23.984], [1.595, 0.974, 16.544], [1.119, 0.694, 22.46], [9.034, 5.942, 23.556], [8.849, 7.649, 19.037], [6.668, 9.402, 18.188], [6.368, 7.695, 22.452], [3.522, 7.298, 19.117], [2.235, 5.903, 19.862], [1.151, 2.497, 14.187], [1.147, 4.208, 20.426], [2.527, 2.441, 21.978], [7.484, 6.032, 19.799], [5.25, 2.445, 22.165], [5.453, 0.696, 18.429], [9.284, 0.258, 19.495], [0.032, 8.368, 14.129], [9.681, 9.891, 12.273], [7.02, 6.566, 14.101], [7.244, 1.711, 15.544], [1.328, 9.335, 18.234], [8.352, 8.772, 15.121], [4.895, 8.394, 11.89], [0.376, 7.51, 16.27], [9.196, 3.157, 14.926], [5.176, 4.156, 18.004], [6.528, 3.96, 15.143], [3.897, 5.461, 16.498], [3.52, 4.389, 19.541], [8.358, 2.586, 19.572], [0.382, 2.655, 16.156], [6.748, 2.256, 17.833], [9.748, 1.746, 12.214], [1.59, 0.664, 20.154], [10.016, 5.935, 13.831], [1.167, 4.826, 13.845], [4.801, 5.594, 14.406]]}, "structure_after_r2SCAN": {"cell_angstrom": [10.5, 10.5, 29.0], "elements": "O O O O O O O O Si O Si O O O Si O Si O O Si O Si O O Si Si Si O O O Si O O O Si O Si O O O Si O O O O O O O O Si Si Si Si O Si O O O O Si O O Si O Si O Si O O O Si Si Hf O O Hf Hf O O O O Hf O O O O O Hf O Hf O O O O Hf O O Hf O Hf O Hf O O O O O O Hf O O O O Hf Hf Hf O Hf O O Hf O O O Hf O Hf O O O Hf Hf O O Hf O Hf O O O Hf O Hf O La O O La O O O O O La O O O La Zr O La O O Zr La", "tags": "001010101101101100101000000111100101010101101000101000101111001110101011212122221212212111121121211212122211222212112122112122122122112111121211111111111111111111111", "positions_angstrom": [[5.346, 7.885, 5.333], [6.791, 5.822, 5.734], [3.199, 10.301, 10.716], [0.037, 2.566, 6.549], [5.881, 6.05, 11.543], [3.437, 4.273, 7.968], [7.914, 4.528, 12.352], [1.665, 0.792, 5.581], [3.575, 8.774, 10.972], [9.051, 1.664, 10.027], [1.586, 2.216, 6.343], [7.292, 4.967, 9.728], [10.135, 7.795, 10.963], [2.336, 8.826, 7.08], [7.994, 0.636, 9.374], [1.672, 3.551, 9.667], [7.77, 0.373, 6.182], [4.191, 5.452, 5.71], [5.951, 3.334, 11.239], [1.474, 7.513, 7.556], [4.834, 1.225, 12.097], [8.383, 5.905, 6.003], [7.542, 0.557, 7.778], [5.347, 9.317, 7.53], [9.937, 8.491, 5.793], [5.214, 8.133, 8.644], [2.143, 9.734, 5.719], [0.239, 3.772, 11.938], [2.082, 6.497, 14.336], [3.864, 8.194, 9.499], [8.96, 8.937, 11.126], [5.153, 6.782, 7.729], [8.458, 3.424, 7.869], [2.996, 3.983, 13.497], [2.932, 2.97, 8.783], [2.222, 8.096, 11.54], [5.375, 6.476, 6.132], [6.628, 0.89, 10.271], [8.534, 5.994, 7.629], [0.905, 6.008, 18.041], [9.028, 3.075, 6.371], [7.299, 1.617, 12.842], [9.901, 4.873, 9.595], [8.937, 9.77, 5.883], [1.33, 5.764, 11.195], [9.098, 7.178, 5.257], [3.725, 9.862, 5.278], [1.899, 6.135, 6.776], [8.573, 9.626, 9.727], [8.52, 4.809, 8.739], [6.247, 7.639, 11.302], [2.922, 4.879, 6.537], [5.168, 9.394, 5.901], [10.449, 7.977, 7.248], [7.203, 7.567, 15.272], [0.84, 8.941, 5.014], [6.386, 7.979, 9.716], [2.316, 1.84, 12.05], [7.69, 8.147, 11.819], [2.53, 2.422, 13.574], [6.382, 10.398, 5.468], [2.355, 1.893, 7.73], [1.129, 7.277, 10.668], [3.858, 2.195, 9.834], [6.274, 1.767, 11.608], [8.192, 1.866, 5.674], [3.541, 1.294, 11.15], [2.261, 3.598, 5.746], [1.495, 7.253, 9.123], [8.988, 4.465, 5.519], [0.637, 4.421, 10.528], [6.791, 4.704, 11.232], [3.487, 2.508, 23.433], [8.59, 5.027, 18.591], [2.198, 4.261, 23.803], [4.847, 8.079, 17.745], [0.822, 4.259, 22.334], [10.199, 9.51, 22.037], [7.479, 6.003, 21.843], [7.474, 9.504, 21.842], [3.199, 8.417, 16.442], [3.484, 9.508, 23.434], [5.832, 6.329, 18.246], [4.952, 6.008, 22.036], [4.638, 7.758, 23.854], [6.37, 4.291, 20.105], [2.225, 9.508, 21.851], [8.057, 4.961, 14.304], [9.163, 1.492, 16.866], [9.505, 6.589, 17.586], [6.352, 0.694, 20.106], [7.443, 7.756, 23.795], [3.676, 2.05, 18.628], [5.733, 7.732, 15.919], [0.821, 7.76, 22.335], [6.298, 7.857, 20.282], [2.193, 0.758, 23.805], [2.202, 9.207, 19.662], [1.0, 7.71, 20.305], [3.489, 6.008, 23.431], [0.742, 4.632, 15.791], [6.073, 4.259, 22.328], [1.713, 9.606, 14.322], [9.884, 7.76, 23.858], [4.64, 4.258, 23.856], [2.195, 7.761, 23.807], [3.394, 1.485, 14.511], [0.608, 2.609, 18.249], [8.732, 9.508, 23.426], [2.229, 6.012, 21.85], [-0.298, 2.51, 22.037], [4.948, 9.51, 22.038], [3.96, 9.716, 18.887], [8.734, 2.509, 23.427], [2.807, 10.411, 15.667], [0.09, 0.584, 18.188], [4.635, 0.759, 23.858], [2.078, 2.72, 19.673], [7.442, 0.76, 23.791], [9.882, 0.759, 23.855], [1.996, 6.759, 16.383], [8.115, 6.348, 16.052], [7.445, 4.261, 23.804], [4.829, 0.383, 16.384], [6.065, 0.76, 22.326], [7.476, 2.517, 21.843], [7.53, 9.451, 19.699], [-0.295, 6.011, 22.042], [9.887, 4.257, 23.857], [1.297, 0.991, 16.424], [0.819, 0.759, 22.333], [8.734, 6.007, 23.429], [8.576, 7.718, 18.929], [6.401, 9.455, 18.069], [6.068, 7.76, 22.325], [3.206, 7.332, 18.909], [1.957, 5.954, 19.747], [0.971, 2.559, 14.121], [0.851, 4.267, 20.296], [2.227, 2.506, 21.851], [7.199, 6.103, 19.67], [4.95, 2.51, 22.038], [5.164, 0.745, 18.312], [8.992, 0.322, 19.373], [-0.163, 8.378, 14.029], [9.554, 9.944, 12.231], [6.818, 6.629, 13.957], [6.958, 1.756, 15.432], [1.042, 9.377, 18.111], [8.135, 8.827, 15.004], [4.904, 8.421, 11.876], [0.127, 7.558, 16.179], [8.968, 3.183, 14.795], [4.89, 4.209, 17.906], [6.277, 4.038, 15.017], [3.659, 5.551, 16.407], [3.245, 4.428, 19.465], [8.062, 2.651, 19.447], [0.131, 2.702, 16.068], [6.451, 2.315, 17.726], [9.6, 1.797, 12.27], [1.301, 0.713, 20.024], [9.802, 5.954, 13.742], [0.967, 4.886, 13.775], [4.581, 5.715, 14.316]]}, "run_times": ["melt and quench of 2 cells with the learned potential PET-MAD, 64 runs (165 atoms): 2,070 to 5,464 s each on 4 vCPUs (AMD EPYC, Intel Xeon).", "r²SCAN relaxation, 128 runs (165 atoms): 116 to 907 s each on 16 vCPUs (AMD EPYC, Intel Xeon).", "HSE06 single point, 4 runs (165 atoms): 551 to 879 s each on 16 vCPUs (AMD EPYC, Intel Xeon)."]}